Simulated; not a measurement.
{"formula": "Mn3B7O13I", "space_group": "F-43c", "property": "lattice thermal conductivity", "of": {"temperature_K": 300}, "method": {"name": "the phonons' Boltzmann equation with three-phonon, four-phonon and isotope scattering but none by spins, and wave-like tunnelling between branches, on forces from r²SCAN+U", "program": "The DFT code, phono3py 4.13 and FourPhonon 1.3, with our own scripts for the force constants", "known_error": "In our tests near 300 K, some in PBEsol, crystals that were too anharmonic for this method or had imaginary modes came out at 0.3 to 4 times the measured value."}, "notes": ["The crystal is taken as perfectly ordered, and any mixing of its elements on one kind of site, as in a solid solution, would usually lower the conductivity, and greatly if their masses differ widely.", "Wavevectors q are in the reciprocal axes of the conventional cell.", "The values leave out spin–orbit coupling.", "The remaining notes are on the crystal's structure and ground state.", "In our tests on oxides of divalent Mn or Ni, the gap in r²SCAN with a U was mostly too narrow, by up to 1.8 eV.", "r²SCAN+U can choose the wrong magnetic order, or give one to a crystal that really has none."], "caution": "Some of these results are doubtful; see the notes after them.", "values": {"conductivity_W_per_m_K": null}, "structure": {"cell": {"a": 12.321}, "sites": [["Mn", "24c", 0, 0.25, 0.25], ["B", "24d", 0.25, 0, 0], ["B", "32e", 0.0794, 0.0794, 0.0794], ["O", "8a", 0, 0, 0], ["O", "96h", 0.022, 0.0938, 0.1798], ["I", "8b", 0.25, 0.25, 0.25]], "relaxed_in": "r²SCAN+U (U = 1.7 eV on Mn)", "starting_structure": "a calculated one from the Materials Project"}, "ground_state": {"method": "r²SCAN+U", "program": "dft", "energy_above_hull_meV_per_atom": 0, "magnetic_order": "antiferromagnetic"}, "notes_on_the_results": {"notes": ["The conductivity isn't settled, since at 300 K the calculated widths of its phonons are on average 8.6% of their frequencies, and we trust this perturbation theory only up to 8%. The fitted force constants give no imaginary phonon.", "The solution itself came to 2.50 W/(m K), as a mean over directions. That and the figures below may be far off, and count as no values. In our tests, crystals that were too anharmonic mostly came out at 0.4 to 0.9 times their measured conductivities, but CuI at 4 times. The force constants were fitted to the forces in 30 randomly displaced supercells, with Born charges found by perturbation theory with PBEsol+U, on the crystal as relaxed in that, with a U of 3.9 eV on Mn.", "The forces are those of the antiferromagnetic state that was calculated, at 0 K. Its spins then have less symmetry than the crystal, so the fit averages the force constants over their domains, and misses the harmonic forces by 0.7%. Heat that the spins carry is left out, and so is their scattering of phonons. That scattering would lower the lattice's part, above all where the spins are disordered. In our test at 300 K, MnF₂, MnO and MnTe, and NiO and Fe₂O₃ with a U, came out at 0.7 to 1.4 times their measured conductivities, but Cr₂O₃ at 3.4 times.", "The heat capacity is 2.38 MJ/(m³ K). In displacements as large as classical thermal motion's, the cubic forces are 10% of the harmonic ones. The strongest bonds set that figure, which says little of a loosely held atom. Over all the modes, most of which carry little heat, the phonons' widths are on average 8.6% of their frequencies. Four-phonon collisions make 11% of the scattering of those that carry the heat.", "Half of the heat is carried by phonons below 75 cm⁻¹, and nine tenths below 650, in a spectrum that reaches 1244. Half is carried by free paths of over 8.5 nm, in modes that hold 0.94% of the heat capacity. Half is carried by phonons that are faster than 3.2 km/s, and half by those that live longer than 3.5 ps. These medians follow whichever modes still carry the heat, so more scattering can raise them.", "By frequency, in steps of 100 cm⁻¹ from zero, the shares of the heat are 53, 19, 9, 2, 1, 5, 3, 3 and 3%, with 2% above 900. By branch, counted from the lowest at each wavevector, the first 6 carry 21, 23, 7, 1, 1 and 0%, and the other 138 together 48%.", "These are the 8 modes with the largest shares of the heat on this mesh of 125 wavevectors, each with its number of equivalent wavevectors, its frequency, speed and lifetime, and their joint share: branch 1 at q = (1/5, 1/5, 1/5), ×8, 44 cm⁻¹, 3.9 km/s, 12 ps, 11.9%; branch 2 at q = (1/5, 1/5, 1/5), ×8, 44 cm⁻¹, 3.9 km/s, 12 ps, 11.9%; branch 2 at q = (2/5, 0, 0), ×6, 44 cm⁻¹, 3.4 km/s, 9.2 ps, 4.9%; branch 1 at q = (2/5, 0, 0), ×6, 44 cm⁻¹, 3.4 km/s, 9.2 ps, 4.9%; branch 14 at q = (2/5, 0, 0), ×6, 126 cm⁻¹, 6.6 km/s, 3.5 ps, 4.5%; branch 3 at q = (1/5, 1/5, 1/5), ×8, 64 cm⁻¹, 4.1 km/s, 3.5 ps, 3.8%; branch 2 at q = (2/5, 2/5, 0), ×12, 64 cm⁻¹, 2.1 km/s, 8.7 ps, 2.9%; branch 3 at q = (2/5, 0, 0), ×6, 72 cm⁻¹, 3.2 km/s, 4.0 ps, 1.9%. The modes nearest Γ also stand for the longer waves that the mesh misses, so their shares, and those of the lowest frequencies, depend on the mesh.", "It would be 10% higher without four-phonon scattering, the same with one isotope of each element, and the same by relaxation times. Tunnelling between modes gives 38% of it, or 0.95 W/(m K), which is left out of the shares of the heat above. Our own correction for the longest sound waves, which phono3py's mesh samples poorly, gives 10% of the conductivity. In grains of 100 nm, whose walls scatter every phonon, it is 2.25 W/(m K), or 90% as much. That includes 0.95 W/(m K) of tunnelling, which was calculated again with the walls' scattering added to the modes' widths. Of the heat in those grains, tunnelling aside, half is carried below 117 cm⁻¹ and nine tenths below 703, and the lowest three branches carry 42%. Tunnelling isn't calculated again for the mean values without four-phonon scattering and with one isotope of each element, but is held at 0.95 W/(m K).", "By the fitted force constants, the lowest optical mode at Γ is 72 cm⁻¹, with 87% of its kinetic energy on Mn; and the lowest mode of the waves that double the cell, at X, is 66 cm⁻¹, moving the atoms mostly across the wavevector, with 71% of its kinetic energy on Mn and 28% on I. A mode can be low because its atoms are heavy, so these shares needn't show which atom is held most loosely.", "At 300 K its phonons are strongly damped. Heat then also shifts their frequencies, which is left out, and can change the value by a third or more.", "A separate calculation of its harmonic spectrum, by frozen waves, found no imaginary mode at its own wavevectors."]}, "run_times": {"this_property": ["Drawing of randomly displaced supercells: 4 s on 4 vCPUs (AMD EPYC).", "r²SCAN+U single point, 34 runs (spin-polarised): from 20 s (144 atoms, 2 k-points) to 99 s (240 atoms, 4 k-points) on 16 vCPUs (AMD EPYC), summing to 28 min.", "PBEsol+U single point, 2 runs (48 atoms, spin-polarised): 15 s (3×3×3 k-mesh) and 44 s (5×5×5 k-mesh) on 16 vCPUs (AMD EPYC).", "PBEsol+U relaxation (48 atoms, 3×3×3 k-mesh, spin-polarised, 6 steps): 25 s on 16 vCPUs (AMD EPYC).", "PBEsol+U single point with band energies, 2 runs (48 atoms, 5×5×5 k-mesh, spin-polarised): 69 s (bands at 31 k-points) and 85 s (bands at 43 k-points) on 16 vCPUs (AMD EPYC).", "PBEsol+U DFPT permittivity and Born charges with their ground state (48 atoms, 3×3×3 k-mesh, further k-points of its own for the field's response, spin-polarised): 2.9 min on 16 vCPUs (AMD EPYC).", "phono3py and FourPhonon, phonon Boltzmann transport with three-phonon scattering and randomly sampled four-phonon processes, after a fit of force constants to given forces (48 atoms, 125 three-phonon q-points): 3.7 min on 16 vCPUs (AMD EPYC).", "Together these used 10 vCPU-hours."]}}